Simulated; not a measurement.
{"formula": "Na6Au2O", "space_group": "Fm-3m", "property": "Bader charges", "method": {"name": "r²SCAN, with Bader's analysis of the density", "program": "our DFT code", "known_error": "In our tests on over 100 crystals, our DFT code's and VASP's mean charges of an element differed by 0.01 e in the median, and by about 0.3 e at most, in perchlorates, where our DFT code's match a calculation with all the electrons."}, "notes": ["A Bader charge is not an oxidation state: in a salt it's usually smaller, and in an alloy it also counts how the atoms share the space.", "Our own script averages the atoms' charges, and gives any maximum of the density on a bond between two like atoms of a non-metal or metalloid to those atoms.", "Electrons between the atoms, as in an electride, count as an atom's unless the density has a maximum there.", "The values leave out spin–orbit coupling."], "values": {"mean_charges_e": {"Na": 0.78, "Au": -1.35, "O": -1.56}, "mean_basin_volumes_Å3": {"Na": 10.8, "Au": 52.5, "O": 20.2}, "electrons_outside_the_atoms_per_formula_unit": 0.41}, "structure": {"cell": {"a": 9.295}, "sites": [["Na", "24e", 0.2376, 0, 0], ["Au", "8c", 0.25, 0.25, 0.25], ["O", "4a", 0, 0, 0]], "relaxed_in": "r²SCAN", "starting_structure": "a calculated one from the Alexandria database"}, "ground_state": {"method": "r²SCAN", "program": "our DFT code", "energy_above_hull_meV_per_atom": 64, "magnetic_order": "none"}, "notes_on_the_results": {"notes": ["The density has maxima away from the nuclei, whose 0.41 electrons per formula unit belong to no atom.", "The basins leave out 5% of the cell, where the density is under 0.001 electrons per bohr³ or belongs to no atom.", "The remaining notes are on the crystal's structure and ground state.", "Spin–orbit coupling takes the ground state's density of states at the Fermi level from 0.24 to 0.29 per eV per atom."]}, "run_times": {"this_property": ["Our DFT code, r²SCAN single point with Bader charges (9 atoms, 432 k-points): 13 s on 4 vCPUs (Intel Xeon)."]}}